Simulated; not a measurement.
{"formula": "AgGaGeS4", "space_group": "P1", "property": "refractive index and optical absorption", "method": {"name": "r²SCAN by independent particles, moved to HSE06's gap, without excitons, local fields, phonons or spin–orbit coupling", "program": "dft", "known_error": "In our tests on 54 crystals with direct gaps over 1.2 eV, it missed the refractive index measured below the gap by 3% on average, while Abbe numbers were about a quarter too high, and absorption near the edge was often only half the measured."}, "notes": ["The onsets share the error of HSE06's gap. In our tests on 80 compounds of Cu or Ag, HSE06 missed the measured gap by 0.35 eV on average, and was usually too narrow.", "The remaining notes are on the crystal's structure and ground state.", "r²SCAN puts Cu's and Ag's filled d levels too high, so such a compound's gap is typically 0.6 to 1.1 eV too narrow, and can close."], "caution": "The crystal's structure or ground state is in some doubt; see the notes after the results.", "structure": {"cell": {"a": 6.899, "b": 6.911, "c": 11.953, "alpha": 75.66, "beta": 82.72, "gamma": 61.04}, "sites": [["Ag", "1a", 0, 0, 0], ["Ag", "1a", 0.1475, 0.41, 0.5028], ["Ag", "1a", 0.4843, 0.6669, 0.6721], ["Ga", "1a", 0.0624, 0.5314, 0.815], ["Ga", "1a", 0.3152, 0.2921, 0.0853], ["Ga", "1a", 0.8299, 0.0218, 0.5853], ["Ge", "1a", 0.0685, 0.0313, 0.3056], ["Ge", "1a", 0.5555, 1.0084, 0.8563], ["Ge", "1a", 0.5685, 0.9964, 0.3509], ["S", "1a", 0.0012, 0.2461, 0.1299], ["S", "1a", 0.1302, 0.6721, 0.6268], ["S", "1a", 0.1995, 0.1545, 0.8178], ["S", "1a", 0.2187, 0.6043, 0.9428], ["S", "1a", 0.4198, 0.3404, 0.2461], ["S", "1a", 0.4258, 0.7774, 0.3336], ["S", "1a", 0.5178, 0.0176, 0.537], ["S", "1a", 0.6221, 0.9882, 0.0358], ["S", "1a", 0.6923, 0.6507, 0.8415], ["S", "1a", 0.72, 0.1944, 0.7369], ["S", "1a", 0.9111, 0.251, 0.4355], ["S", "1a", 0.9321, 0.788, 0.3175]], "relaxed_in": "r²SCAN", "starting_structure": "a calculated one from the Materials Project"}, "values": {"refractive_index_at_long_wavelengths": 2.34, "electronic_permittivity": 5.48, "refractive_index_at_589_nm": 2.46, "refractive_index_at_589_nm_by_polarisation": {"at 40° from a": 2.44, "at 50° from b": 2.45, "at 41° from c": 2.48}, "birefringence_at_long_wavelengths": 0.033, "birefringence_at_589_nm": 0.034, "abbe_number": null, "onset_of_direct_absorption_at_1_per_μm_eV": 2.91, "onset_above_band_gap_eV": 0.26, "onset_of_direct_absorption_at_10_per_μm_eV": 3.87, "direct_absorption_at_589_nm_per_μm": 0, "efficiency_of_an_ideal_solar_cell_0.5_μm_thick_by_direct_absorption_percent": 5.5}, "ground_state": {"method": "r²SCAN", "program": "dft", "energy_above_hull_meV_per_atom": 14, "magnetic_order": "none"}, "notes_on_the_results": {"notes": ["Every transition is moved up by 0.75 eV, which makes the least direct gap 2.65 eV, as in HSE06. That is also its band gap.", "The transition across r²SCAN's least direct gap, at Γ, is weak: its Kane energy 2|p|²/m is 0.08 eV, as a mean over polarisations. The first transition at that point whose mean Kane energy is 1 eV or more lies 0.82 eV higher.", "Some polarisation reaches 1 per μm at 2.81 eV, and at 3.09 eV all of them do, a spread of 0.28 eV. The first polarisation lies at 15° from c and the last at 25° from b, 77° apart.", "Up to 10 eV, the mean ε₂, smoothed by 0.1 eV, has a peak of 8.4 at 6.7 eV.", "The mean index rises by 0.1039 from 656 to 486 nm, for an Abbe number of 14.0, which doesn't count, since the crystal absorbs at or near those wavelengths.", "Sunlight (AM1.5G) offers 4.5 mA/cm² above the band gap of 2.65 eV, of which a film 500 nm thick on a mirror, with no reflection at its front, absorbs 2.6. With only the radiative loss of a perfect absorber with that gap, a film's efficiency would be 5.5%.", "The remaining notes are on the crystal's structure and ground state.", "Another structure of this formula, one from Alexandria in space group I-4, lies 14 meV per atom below the crystal."]}, "run_times": {"this_property": ["HSE06 single point with band energies (21 atoms, 24 k-points, bands at 5 k-points): 88 s on 32 vCPUs (Intel Xeon).", "r²SCAN single point with independent-particle optics (21 atoms, 40 k-points, 195 bands, k·p interpolation between the k-points): 58 s on 16 vCPUs (AMD EPYC).", "r²SCAN single point with independent-particle optics (21 atoms, 40 k-points, 1 k-point for the optics, 36 empty bands): 26 s on 16 vCPUs (AMD EPYC).", "Together these used 69 vCPU-minutes."]}}